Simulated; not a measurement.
{"material": "amorphous SiO₂/largely crystalline HfO₂ with an oxide layer of 50% Al and 50% Ba", "family": "dipole layers between amorphous silica and largely crystalline hafnia", "design": {"dopant": "Ba", "codopant": "Al", "share": 50}, "added_cations_1e14_per_cm2": {"Al": 3.63, "Ba": 3.63}, "method": "Learned potentials made this structure. NEP89 quenched the two films, and PET-MAD relaxed them, and then, with every mass set to 25 u, melted the middle of the stack at 5000 K, held it at 3200 K for 4.5 ps, cooled it to 1400 K in 9 ps and then to 100 K, and relaxed it. r²SCAN at 500 eV (PAW, Γ point, dipole correction) then relaxed it for up to 12 steps, towards 0.12 eV/Å. Atoms tagged 0 stayed where the potentials put them, and those tagged 2 moved as one body. The undoped stacks' and crystalline oxides' values were calculated beforehand in the DFT code, with the same PAW files. A threshold shift is the vacuum step of a blank, which is the same stack with a layer of HfO₂, less this stack's.", "check_against_measurements": "This method missed its check: for six elements, differences between mean shifts were 0.32 V off, where 0.25 was allowed and predicting no change gives 0.44. That supports a large change's direction, and not its size. The other quantities are unchecked. Measured with Al alone, in other stacks: +40 mV for each 10¹⁴/cm² (Suarez-Segovia et al., IEEE Electron Device Letters), and +0.12 V for 0.56 nm of its oxide (Zheng et al., IEEE Transactions on Electron Devices, 2022). No measured shift was compared for Ba.", "limits": "There is no silicon channel, gate metal or fixed charge, and the layer was put at the interface by hand. The potentials have no explicit long-range electrostatics. PET-MAD's energies favour large dipoles more than r²SCAN's do, so it probably exaggerates differences between layers. The slab's free faces can set its gap. The melt's height is fixed by an assumed volume for each oxide, which the added thickness mostly repeats.", "note": "This is one small glass. Its step scatters from glass to glass by 0.6 to 1.2 V, depending on the layer, so only the mean of many is a prediction. A state's shares are as the DFT code divides it among the atoms, and another division would give other shares.", "zero_of_the_shifts": "The blank only adds HfO₂ to HfO₂, which should shift nothing, yet its vacuum step lies 0.26 ± 0.05 V from that of the stack with no layer, for an unknown cause. So the zero of these shifts is unsure by about that much, and those from the blank were mostly more negative than the measured ones.", "threshold_shift_of_all_cells_V": {"mean": -0.695, "standard_error": 0.081, "cells": 128, "mean_from_the_stack_with_no_layer": -0.43}, "r2SCAN": {"vacuum_step_hafnia_less_silica_eV": 0.472, "slab_gap_eV": 3.537, "highest_filled_state_shares": {"O": 0.96, "Si": 0.0, "Hf": 0.04, "Al": 0.0, "Ba": 0.0}, "lowest_empty_state_shares": {"O": 0.68, "Si": 0.28, "Hf": 0.0, "Al": 0.0, "Ba": 0.04}, "threshold_shift_V": -1.617, "largest_force_left_eV_per_angstrom": 0.105, "dopants": {"Al": {"effective_coordination_number": 4.2, "oxygen_bond_angstrom": 1.78, "share_of_its_oxygens_on_Si": 0.4, "share_of_its_oxygens_on_Hf": 0.53}, "Ba": {"effective_coordination_number": 4.49, "oxygen_bond_angstrom": 2.658, "share_of_its_oxygens_on_Si": 0.76, "share_of_its_oxygens_on_Hf": 0.29}}, "Si_O_Si_bridges": 41, "oxygens_on_one_Si": 13, "O_O_bonds": 0}, "structure_from_the_learned_potentials": {"cell_angstrom": [10.5, 10.5, 29.0], "elements": "O O O O O O O O O Si O O Si Si O Si Si Si O O O O O O O Si O O O O O Si O O O O O O O O O O Si Si Si O Si O O O Si O O O Si Si O O Si Si Si O Si O Si Si O O Si O Si Si O Hf O O Hf Hf Hf O O Hf Hf O O O O Hf O O O O Hf Hf Hf Hf Hf O O O O Hf Hf O O O Hf O Hf O O O Hf Hf O O Hf O O Hf O Hf O O O Hf Hf O O O O O O Hf O O O O O O O O O O Al Al O Al O Ba O Ba Ba Al O Ba O O O O O O", "tags": "011011101101010001010010001001110010000111001101111111010001000001001111211122121221111211221111112221122222122211212222221212211111221222121111111111111111111111", "positions_angstrom": [[2.528, 2.356, 7.749], [10.046, 7.905, 10.154], [5.334, 8.957, 10.384], [9.384, 2.866, 5.476], [1.273, 0.614, 12.116], [10.424, 3.346, 15.603], [7.6, 4.972, 13.989], [5.701, 1.542, 8.134], [5.202, 1.976, 10.604], [1.491, 8.027, 9.838], [9.777, 0.232, 5.746], [1.052, 9.632, 9.671], [1.121, 2.605, 8.523], [8.32, 1.481, 10.978], [4.651, 5.591, 5.206], [5.046, 5.304, 8.36], [5.757, 1.38, 6.521], [9.9, 9.572, 9.716], [10.267, 6.33, 7.561], [6.163, 10.413, 14.512], [6.161, 8.542, 7.864], [0.676, 4.146, 8.366], [6.273, 2.61, 14.713], [8.3, 8.687, 6.194], [2.06, 7.514, 8.347], [2.782, 2.344, 6.13], [0.961, 3.147, 12.869], [6.246, 7.569, 5.421], [6.214, 5.723, 7.329], [7.482, 7.405, 9.844], [8.906, 10.446, 10.625], [8.768, 6.76, 10.536], [2.756, 3.814, 5.442], [6.211, 10.37, 6.047], [7.659, 2.207, 9.676], [10.495, 1.789, 7.681], [9.468, 9.701, 8.2], [2.093, 6.323, 6.037], [4.251, 1.66, 5.908], [2.309, 7.702, 11.104], [1.34, 2.276, 10.11], [5.596, 3.953, 12.294], [6.706, 8.83, 6.367], [8.045, 3.649, 6.062], [5.71, 2.403, 12.137], [7.223, 8.756, 16.269], [3.29, 5.213, 6.025], [5.422, 5.202, 15.374], [9.629, 2.255, 11.436], [4.977, 6.574, 9.361], [1.175, 3.264, 14.514], [5.66, 4.019, 9.119], [1.468, 7.533, 15.197], [8.686, 6.519, 12.099], [1.117, 7.121, 7.076], [5.301, 1.27, 14.591], [1.428, 1.684, 5.481], [7.371, 4.934, 5.234], [9.78, 4.975, 8.328], [0.724, 2.036, 11.692], [6.162, 5.963, 5.723], [6.855, 2.518, 6.086], [9.676, 9.382, 6.629], [8.59, 4.231, 7.502], [10.389, 1.69, 6.05], [5.965, 7.932, 9.386], [3.717, 4.89, 7.555], [0.492, 8.458, 6.384], [6.664, 4.206, 15.109], [9.268, 5.408, 9.797], [6.087, 2.499, 9.35], [8.043, 6.52, 13.639], [3.554, 9.086, 23.794], [3.575, 4.229, 18.364], [10.447, 2.446, 18.881], [3.231, 5.829, 16.903], [1.805, 2.685, 23.364], [1.806, 7.934, 23.361], [0.181, 4.093, 17.571], [7.057, 6.645, 23.73], [3.386, 2.66, 19.763], [3.554, 5.27, 22.263], [5.306, 7.934, 23.362], [5.322, 0.001, 18.236], [9.105, 7.854, 18.025], [2.23, 3.074, 17.304], [6.992, 5.441, 20.09], [0.059, 0.021, 22.263], [8.946, 4.868, 18.456], [7.276, 2.59, 19.565], [0.053, 3.836, 23.787], [5.304, 9.401, 21.974], [1.755, 1.469, 19.531], [5.32, 1.498, 19.59], [5.328, 6.864, 19.664], [10.122, 7.84, 16.169], [6.974, 4.142, 18.358], [5.453, 5.535, 18.031], [0.056, 6.646, 23.73], [3.557, 1.396, 23.736], [1.806, 4.15, 21.972], [7.059, 9.329, 18.126], [3.489, 9.291, 18.525], [8.808, 9.405, 21.97], [1.808, 1.423, 21.782], [8.809, 6.676, 21.776], [8.805, 2.683, 23.357], [0.056, 9.088, 23.788], [8.857, 1.229, 19.619], [7.053, 3.834, 23.783], [5.302, 1.422, 21.776], [7.057, 1.395, 23.727], [8.74, 6.626, 19.539], [1.924, 6.705, 19.638], [5.305, 6.673, 21.778], [10.342, 9.672, 15.547], [5.304, 2.684, 23.357], [8.805, 4.153, 21.969], [8.811, 1.425, 21.774], [0.055, 5.27, 22.262], [1.808, 6.672, 21.778], [7.056, 0.018, 22.261], [0.123, 0.26, 20.167], [3.556, 3.837, 23.789], [8.394, 0.338, 17.911], [7.055, 5.27, 22.261], [3.556, 0.019, 22.267], [0.052, 6.246, 20.211], [4.188, 1.148, 15.72], [4.985, 7.962, 17.862], [3.696, 5.467, 20.058], [3.468, 0.162, 20.103], [1.808, 9.398, 21.97], [8.807, 7.936, 23.358], [7.062, 0.164, 20.161], [3.555, 6.645, 23.733], [0.056, 1.395, 23.733], [5.303, 4.151, 21.967], [3.65, 7.991, 20.063], [7.056, 9.086, 23.787], [5.235, 2.963, 18.133], [6.782, 7.542, 13.598], [7.517, 3.904, 16.453], [7.047, 7.952, 19.634], [2.684, 1.63, 16.443], [1.87, 5.966, 15.789], [2.334, 0.477, 17.775], [4.806, 6.567, 16.506], [9.127, 7.031, 14.683], [8.75, 1.04, 15.437], [1.823, 8.158, 18.284], [4.446, 6.07, 12.917], [1.987, 9.715, 14.233], [6.176, 8.658, 14.874], [1.621, 4.857, 18.825], [3.492, 0.047, 10.691], [1.795, 1.803, 14.937], [4.686, 1.484, 13.054], [0.373, 5.875, 16.728], [4.659, 7.814, 15.202], [7.206, 1.609, 12.151], [2.066, 4.617, 14.665]]}, "structure_after_r2SCAN": {"cell_angstrom": [10.5, 10.5, 29.0], "elements": "O O O O O O O O O Si O O Si Si O Si Si Si O O O O O O O Si O O O O O Si O O O O O O O O O O Si Si Si O Si O O O Si O O O Si Si O O Si Si Si O Si O Si Si O O Si O Si Si O Hf O O Hf Hf Hf O O Hf Hf O O O O Hf O O O O Hf Hf Hf Hf Hf O O O O Hf Hf O O O Hf O Hf O O O Hf Hf O O Hf O O Hf O Hf O O O Hf Hf O O O O O O Hf O O O O O O O O O O Al Al O Al O Ba O Ba Ba Al O Ba O O O O O O", "tags": "011011101101010001010010001001110010000111001101111111010001000001001111211122121221111211221111112221122222122211212222221212211111221222121111111111111111111111", "positions_angstrom": [[2.528, 2.356, 7.749], [10.127, 7.929, 10.116], [5.39, 8.966, 10.392], [9.384, 2.866, 5.476], [1.282, 0.562, 12.036], [10.771, 3.261, 15.512], [7.882, 4.832, 13.832], [5.701, 1.542, 8.134], [5.279, 1.973, 10.589], [1.529, 8.079, 9.827], [9.777, 0.232, 5.746], [1.105, 9.677, 9.581], [1.121, 2.605, 8.523], [8.406, 1.515, 10.931], [4.651, 5.591, 5.206], [5.046, 5.304, 8.36], [5.757, 1.38, 6.521], [9.965, 9.601, 9.696], [10.267, 6.33, 7.561], [6.449, 10.315, 14.3], [6.161, 8.542, 7.864], [0.676, 4.146, 8.366], [6.493, 2.512, 14.564], [8.3, 8.687, 6.194], [2.06, 7.514, 8.347], [2.782, 2.344, 6.13], [1.15, 3.116, 12.791], [6.246, 7.569, 5.421], [6.214, 5.723, 7.329], [7.541, 7.433, 9.856], [8.986, 10.477, 10.604], [8.849, 6.785, 10.516], [2.756, 3.814, 5.442], [6.211, 10.37, 6.047], [7.721, 2.224, 9.621], [10.495, 1.789, 7.681], [9.468, 9.701, 8.2], [2.093, 6.323, 6.037], [4.251, 1.66, 5.908], [2.393, 7.846, 11.079], [1.402, 2.266, 10.079], [5.694, 3.929, 12.259], [6.706, 8.83, 6.367], [8.045, 3.649, 6.062], [5.811, 2.381, 12.122], [7.566, 8.748, 16.106], [3.29, 5.213, 6.025], [5.744, 5.121, 15.243], [9.712, 2.298, 11.384], [5.023, 6.572, 9.364], [1.498, 3.189, 14.418], [5.678, 4.011, 9.085], [1.809, 7.398, 14.982], [8.924, 6.513, 12.057], [1.117, 7.121, 7.076], [5.561, 1.141, 14.478], [1.428, 1.684, 5.481], [7.371, 4.934, 5.234], [9.78, 4.975, 8.328], [0.799, 2.017, 11.654], [6.162, 5.963, 5.723], [6.855, 2.518, 6.086], [9.676, 9.382, 6.629], [8.59, 4.231, 7.502], [10.389, 1.69, 6.05], [6.01, 7.934, 9.399], [3.717, 4.89, 7.555], [0.492, 8.458, 6.384], [6.95, 4.086, 14.971], [9.27, 5.412, 9.776], [6.139, 2.503, 9.337], [8.297, 6.405, 13.592], [3.97, 8.977, 23.612], [3.973, 4.107, 18.206], [10.856, 2.361, 18.752], [3.592, 5.751, 16.78], [2.221, 2.576, 23.182], [2.222, 7.826, 23.179], [0.567, 4.007, 17.467], [7.473, 6.536, 23.548], [3.783, 2.552, 19.58], [3.97, 5.162, 22.081], [5.721, 7.825, 23.18], [5.728, -0.1, 18.072], [9.458, 7.805, 17.862], [2.63, 3.01, 17.092], [7.391, 5.339, 19.913], [0.475, -0.088, 22.081], [9.323, 4.788, 18.275], [7.693, 2.49, 19.391], [0.469, 3.727, 23.605], [5.72, 9.292, 21.792], [2.15, 1.355, 19.399], [5.726, 1.386, 19.419], [5.724, 6.764, 19.503], [10.483, 7.736, 16.036], [7.368, 4.043, 18.203], [5.857, 5.436, 17.859], [0.472, 6.538, 23.548], [3.972, 1.287, 23.554], [2.222, 4.041, 21.79], [7.485, 9.248, 17.998], [3.884, 9.193, 18.351], [9.224, 9.296, 21.788], [2.223, 1.314, 21.6], [9.224, 6.567, 21.594], [9.221, 2.574, 23.174], [0.472, 8.979, 23.606], [9.275, 1.135, 19.452], [7.468, 3.725, 23.601], [5.718, 1.313, 21.594], [7.472, 1.286, 23.545], [9.13, 6.542, 19.373], [2.329, 6.611, 19.446], [5.721, 6.564, 21.596], [10.661, 9.546, 15.327], [5.72, 2.575, 23.175], [9.221, 4.044, 21.787], [9.227, 1.316, 21.592], [0.471, 5.161, 22.08], [2.224, 6.563, 21.596], [7.472, -0.091, 22.079], [0.528, 0.141, 19.987], [3.971, 3.728, 23.607], [8.811, 0.264, 17.73], [7.47, 5.161, 22.079], [3.971, -0.09, 22.085], [0.458, 6.204, 19.993], [4.498, 0.951, 15.636], [5.378, 7.857, 17.704], [4.108, 5.37, 19.873], [3.877, 0.065, 19.921], [2.224, 9.29, 21.788], [9.223, 7.828, 23.176], [7.486, 0.052, 19.966], [3.971, 6.536, 23.551], [0.472, 1.286, 23.551], [5.719, 4.042, 21.785], [4.043, 7.907, 19.889], [7.472, 8.977, 23.605], [5.64, 2.86, 17.981], [7.043, 7.426, 13.536], [7.846, 3.754, 16.274], [7.44, 7.852, 19.486], [3.002, 1.518, 16.297], [2.232, 5.879, 15.673], [2.674, 0.379, 17.625], [5.168, 6.485, 16.4], [9.385, 6.863, 14.653], [9.053, 0.928, 15.287], [2.228, 8.059, 18.074], [4.6, 6.052, 12.939], [2.273, 9.597, 14.042], [6.471, 8.59, 14.77], [2.019, 4.721, 18.709], [3.551, 0.079, 10.634], [2.143, 1.721, 14.768], [4.824, 1.402, 13.002], [0.766, 5.811, 16.643], [4.96, 7.739, 15.104], [7.302, 1.606, 12.094], [2.412, 4.534, 14.527]]}, "run_times": ["melt and quench of 2 cells with the learned potential PET-MAD, 64 runs (162 atoms): 2,515 to 5,271 s each on 4 vCPUs (AMD EPYC, Intel Xeon).", "r²SCAN relaxation, 128 runs (162 atoms): 84 to 915 s each on 16 vCPUs (AMD EPYC, Intel Xeon).", "HSE06 single point, 4 runs (162 atoms): 379 to 1,149 s each on 16 vCPUs (AMD EPYC, Intel Xeon)."]}